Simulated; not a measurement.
{"formula": "ScPt2Ga", "space_group": "P6_3/mmc", "property": "optical response and colour of a metal", "method": {"name": "r²SCAN", "program": "dft", "known_error": "In our tests on 21 metals, its reflectance near 633 nm missed the measured one by 4 percentage points in the median, but by 19 to 28 in copper, TiN and AuAl₂, and in an earlier test by 38 in VN."}, "notes": ["The spectrum is that of independent particles, without local fields or spin–orbit coupling. The free electrons' damping isn't calculated, but taken as 0.1 eV. The transitions between bands are smeared by 0.1 eV, and their lifetimes, which would smooth peaks and dips, are left out.", "A reflectance is a flat surface's at normal incidence, and the colour is that of its mirror reflection in daylight. They and ε are means over polarisations. The film is free-standing and has that mean ε, and the sunlight is AM1.5G. The sphere is far smaller than the wavelength, and a value for a range is a mean over photon energy. The dip is the lowest clear local minimum from 390 to 750 nm, and its place is only rough.", "The lowest plasmon is taken as the first energy at which ε₁ rises through zero with an ε₂ under 2, or under 5 if that zero is sharp. The strongest peak of energy loss can lie far higher. Over 8 eV ε₁ often grazes zero, so the plasmon can be many eV wide, and another zero could have counted. Its energy hasn't been tested against measurement."], "values": {"unscreened_plasma_energy_of_free_electrons_eV": 4.79, "least_unscreened_plasma_energy_over_polarisations_eV": 3.8, "polarisation_of_plasmon_and_onset": "across c", "lowest_plasmon_eV": 13.22, "interband_onset_eV": null, "reflectance_percent": {"450 nm": 44, "550 nm": 45, "633 nm": 48, "650 nm": 49}, "permittivity_at_633_nm": {"ε1": 3.0, "ε2": 14}, "dip_in_reflectance": {"wavelength_nm": 470, "reflectance_percent": 42}, "interband_ε2": {"0.5 eV": 63, "0.75 eV": 45, "1 eV": 35, "1.25 eV": 15, "1.5 eV": 13, "2 eV": 15, "3 eV": 14, "5 eV": 7.2}, "colour_CIELAB": {"L*": 74, "a*": 2, "b*": 2, "C*": 3}, "sunlight_absorbed_by_an_opaque_piece_percent": 43, "daylight_through_a_10_nm_film_percent": 31, "width_of_hyperbolic_range_eV": 0.0, "absorption_of_a_small_sphere_in_water_um2_per_um3": {"400 to 700 nm": 16, "700 to 1350 nm": 6.8}, "mean_interband_ε2_from_800_to_2500_nm": 33}, "structure": {"cell": {"a": 4.263, "c": 8.672}, "sites": [["Sc", "2c", "1/3", "2/3", 0.25], ["Pt", "4f", "1/3", "2/3", 0.5893], ["Ga", "2a", 0, 0, 0]], "relaxed_in": "r²SCAN", "starting_structure": "a calculated one from the Open Quantum Materials Database"}, "ground_state": {"method": "r²SCAN", "program": "dft", "energy_above_hull_meV_per_atom": 7, "magnetic_order": "none"}, "notes_on_the_results": {"notes": ["The free electrons' plasma energy is 4.79 eV (5.2 across c and 3.8 along c). The plasmon is given for light polarised across c, where the crystal conducts best. That polarisation's ε₁ first rises through zero at 2.21 eV, but with an ε₂ of 12 that is too damped to count as a plasmon. The lowest zero that is sharp, or has little loss, is the plasmon at 13.22 eV.", "Up to 8 eV, the mean ε₂ of the transitions between bands has a local peak of 15 at 2.9 eV. For light polarised across c, the ε₂ of the transitions between bands is already over 1 at 0.3 eV, the lowest energy that is looked at, so no onset is given. A clear window, in which it stays under 1 just above the plasmon, is looked for only where the plasmon lies under 5 eV.", "At 633 nm, by axis, ε is −1.7 + 13i across c and 13 + 17i along c. Depending on the polarisation, it reflects 49% across c and 46% along c, a contrast of 3 points.", "The absorption of a small sphere of it in water has no strong, clear peak between 0.5 and 5 eV, but rises to 64 μm² per μm³ by 5 eV. The sphere's plasmon needs ε₁ near −3.5 and a small ε₂.", "From 1.32 eV to 2.20 eV, ε₁ is negative for one polarisation and positive for another, and that is the widest of several such stretches. But to count as hyperbolic it has to be larger in size than ε₂ in both, and no such range is 0.05 eV wide. Within that stretch it comes nearest at 1.55 eV, where ε is −9.5 + 15i across c and 5.1 + 8.2i along c."]}, "run_times": {"this_property": ["r²SCAN single point with independent-particle optics (8 atoms, 500 k-points, 133 bands, k·p interpolation between the k-points): 74 s on 4 vCPUs (AMD EPYC)."]}}